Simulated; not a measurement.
{"formula": "KHfS3", "space_group": "C2/c", "property": "relaxed structure and formation energy", "method": {"name": "r²SCAN+rVV10", "program": "dft"}, "notes": ["A learned potential took the relaxation's first steps, and DFT finished it. No distortion of lower symmetry was looked for, except any that an order of spins or orbitals brings, so the crystal may be unstable against one.", "The values with spin–orbit coupling rest on a further run, with no atom moved. All the others leave it out.", "The hull is built from a list of measured and predicted phases of these elements, in the same method. Most of those were relaxed by a learned potential and then loosely by DFT, which in a few left the potential's cell as it was.", "In our tests the cohesive energies of 22 transition metals missed by 0.4 eV per atom on average, and a compound carries its elements' errors in proportion.", "A label such as Hf1 counts that element's sites, in the structure's order.", "The formation energy is relative to bcc K, hcp Hf and orthorhombic S₈.", "Our list of phases has no other structure of this formula, so none was compared.", "The gap in r²SCAN+rVV10 is typically 20 to 30% too narrow, by our tests."], "values": {"formation_energy_eV_per_atom": -1.58, "energy_above_hull_meV_per_atom": 33, "cohesive_energy_eV_per_atom": 4.95, "band_gap_eV": 1.98, "gap_is_direct": false, "least_direct_gap_eV": 2.01, "density_g_per_cm3": 4.03, "volume_Å3_per_atom": 25.84, "magnetic_order": "none", "formation_energy_with_spin_orbit_eV_per_atom": -1.578, "band_gap_with_spin_orbit_eV": 1.98, "least_direct_gap_with_spin_orbit_eV": 2.01, "dimensions_of_bonding": 3, "is_polar": false, "nearest_neighbours_Å": {"S–S": 2.12, "Hf–S": 2.41, "K–S": 3.05}, "neighbours": {"K": "8 S at 3.05 to 3.57 Å", "Hf1": "6 S (2 at 2.41, 2 at 2.55 and 2 at 2.71 Å) [HfS₆ octahedron, uneven bonds, angles 85 to 100°]", "Hf2": "6 S (2 at 2.50, 2 at 2.52 and 2 at 2.57 Å)", "S1": "1 S at 2.12 Å, 1 Hf at 2.57 Å (S–S–Hf 66°) and 4 K at 3.22 to 3.56 Å", "S2": "2 Hf at 2.41 and 2.50 Å (94° apart) and 2 K at 3.05 and 3.10 Å", "S3": "3 Hf (1 at 2.52, 1 at 2.55 and 1 at 2.71 Å) and 2 K at 3.22 and 3.57 Å"}, "shortest_distances_of_other_pairs_Å": {"Hf–Hf": 3.59}, "lowest_mixture_of_other_formulas": [{"formula": "K2HfS4", "space_group": "Pbca", "share_of_atoms": 0.467, "formation_energy_eV_per_atom": -1.513, "structure_is_by_analogy": true}, {"formula": "K2Hf3S7", "space_group": "P-1", "share_of_atoms": 0.4, "formation_energy_eV_per_atom": -1.803, "structure_is_from": "our own calculations"}, {"formula": "HfS3", "space_group": "P2_1/m", "share_of_atoms": 0.133, "formation_energy_eV_per_atom": -1.393, "structure_is_from": "the Materials Project"}], "energy_above_that_mixture_meV_per_atom": 33}, "structure": {"cell": {"a": 11.9, "b": 13.625, "c": 6.376, "beta": 91.52}, "sites": [["K", "8f", 0.1643, 0.0919, 0.3717], ["Hf", "4e", 0, 0.4241, 0.25], ["Hf", "4e", 0, 0.697, 0.25], ["S", "8f", 0.076, 0.1312, 0.8411], ["S", "8f", 0.1215, 0.3106, 0.4358], ["S", "8f", 0.1235, 0.4297, 0.9286]], "relaxed_in": "r²SCAN+rVV10", "before_relaxation": {"source": "a calculated one from the Alexandria database", "space_group": "C2/c", "cell": {"a": 12.506, "b": 13.694, "c": 6.446, "beta": 91.25}, "sites": [["K", "8f", 0.171, 0.0953, 0.3684], ["Hf", "4e", 0, 0.4241, 0.25], ["Hf", "4e", 0, 0.6963, 0.25], ["S", "8f", 0.0739, 0.1319, 0.834], ["S", "8f", 0.1172, 0.3123, 0.4371], ["S", "8f", 0.1174, 0.4296, 0.9282]]}}, "notes_on_the_results": {"notes": ["Through its 6 S, Hf1 shares edges with 5 Hf. Through its 6 S, Hf2 shares edges with 3 Hf. That count leaves out K.", "The relaxed crystal is itself among the listed phases, one from Alexandria.", "No moments survive from a start with parallel spins.", "The band gap is indirect, from a point near k = (0.53, 0.01, 0.35) to a point near k = (0.44, 0, −0.4). At their nearest, the two edges' k-points lie 0.25 Å⁻¹ apart. The least direct gap lies at a point near k = (0.44, 0, −0.4). Here k is in the reciprocal axes of the conventional cell."], "on_the_method": {"known_error": "On compounds with a large volume per atom in our tests, it missed measured formation enthalpies by 0.06 eV per atom and volumes by 1.7% on average. Its competing phases and elements may have used any of our builds. Put on one zero, their energies agreed within 0.13 meV per atom in nine of ten, but about one magnetic run in fifty ended in another state."}}, "run_times": {"relaxation_and_ground_state": ["The learned potential PET-MAD, first guess at the structure, which DFT may not use (20 atoms): 11 s on 4 vCPUs (AMD EPYC).", "r²SCAN+rVV10 single point, 2 runs (20 atoms): 15 s (16 k-points, spin-polarised) and 23 s (80 k-points) on 16 vCPUs (Intel Xeon).", "r²SCAN+rVV10 single point (20 atoms, 12 k-points): 16 s on 4 vCPUs (Intel Xeon).", "r²SCAN+rVV10 relaxation (20 atoms, 16 k-points, 7 steps): 14 s on 16 vCPUs (Intel Xeon).", "r²SCAN+rVV10 single point with band energies, 2 runs (20 atoms, 24 k-points): 20 s (bands at 68 k-points) and 28 s (bands at 32 k-points) on 16 vCPUs (Intel Xeon).", "r²SCAN+rVV10+SOC single point with band energies (20 atoms, 12 k-points, bands at 13 k-points): 25 s on 16 vCPUs (Intel Xeon).", "Together these used 35 vCPU-minutes."]}}